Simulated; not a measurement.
{"formula": "AuGaAl", "space_group": "P4/nmm", "property": "relaxed structure and formation energy", "method": {"name": "r²SCAN", "program": "our DFT code", "known_error": "On alloys and other crystals with few anions or none in our tests, it missed measured formation enthalpies by 0.05 eV per atom and volumes by 1.5% on average."}, "notes": ["A learned potential took the relaxation's first steps, and DFT finished it. No distortion of lower symmetry was looked for, except any that an order of spins or orbitals brings, so the crystal may be unstable against one.", "The values with spin–orbit coupling rest on a further run, with no atom moved. All the others leave it out. In our tests on six compounds, our DFT code and VASP differed by 0.01 eV per atom on average in the coupling's effect on the formation energy.", "The hull is built from a list of measured and predicted phases of these elements, in the same method. Most of those were relaxed by a learned potential and then loosely by DFT, which in a few left the potential's cell as it was.", "In our tests the cohesive energies of 22 transition metals missed by 0.4 eV per atom on average, and a compound carries its elements' errors in proportion.", "The states at the Fermi level are averaged over about 0.1 eV.", "The formation energy is relative to fcc Au, α-Ga and fcc Al.", "Our list of phases has no other structure of this formula, so none was compared."], "structure": {"origin_choice": 2, "cell": {"a": 4.287, "c": 6.001}, "sites": [["Au", "2c", 0.25, 0.25, 0.2612], ["Ga", "2a", 0.75, 0.25, 0], ["Al", "2b", 0.75, 0.25, 0.5]], "relaxed_in": "r²SCAN", "before_relaxation": {"source": "a calculated one from the Open Quantum Materials Database", "space_group": "P4/nmm", "origin_choice": 2, "cell": {"a": 4.344, "c": 6.075}, "sites": [["Au", "2c", 0.25, 0.25, 0.2643], ["Ga", "2a", 0.75, 0.25, 0], ["Al", "2b", 0.75, 0.25, 0.5]]}}, "values": {"formation_energy_eV_per_atom": -0.356, "energy_above_hull_meV_per_atom": 0, "cohesive_energy_eV_per_atom": 3.64, "band_gap_eV": 0.0, "states_at_fermi_level_per_eV_per_atom": 0.31, "unenhanced_sommerfeld_coefficient_mJ_per_K2_per_mol_of_atoms": 0.73, "density_g_per_cm3": 8.84, "volume_Å3_per_atom": 18.39, "magnetic_order": "none", "formation_energy_with_spin_orbit_eV_per_atom": -0.393, "band_gap_with_spin_orbit_eV": 0.0, "states_at_fermi_level_with_spin_orbit_per_eV_per_atom": 0.3, "dimensions_of_bonding": 3, "is_polar": false, "nearest_neighbours_Å": {"Au–Al": 2.58, "Au–Ga": 2.66}, "neighbours": {"Au": "4 Al at 2.58 Å and 4 Ga at 2.66 Å", "Ga": "4 Au at 2.66 Å, 2 Al at 3.00 Å and 4 Ga at 3.03 Å", "Al": "4 Au at 2.58 Å, 2 Ga at 3.00 Å and 4 Al at 3.03 Å"}, "lowest_mixture_of_other_formulas": [{"formula": "Au2GaAl3", "space_group": "P-4m2", "share_of_atoms": 0.667, "formation_energy_eV_per_atom": -0.419, "structure_is_from": "OQMD"}, {"formula": "AuGa2", "space_group": "Fm-3m", "share_of_atoms": 0.333, "formation_energy_eV_per_atom": -0.225, "structure_is_from": "the Materials Project"}], "energy_above_that_mixture_meV_per_atom": -1}, "notes_on_the_results": {"notes": ["The relaxed crystal is itself among the listed phases, one from OQMD.", "No lower state came from starting with parallel spins."]}, "run_times": {"relaxation_and_ground_state": ["The learned potential PET-MAD, first guess at the structure, which DFT may not use (6 atoms): 14 s on 4 vCPUs (AMD EPYC).", "Our DFT code, r²SCAN single point, 5 runs (6 atoms): from 7 s (256 k-points, spin-polarised, light settings) to 16 s (96 k-points, spin-polarised) on 4 vCPUs, summing to 58 s.", "Our DFT code, r²SCAN relaxation (6 atoms, 360 k-points, 4 steps): 16 s on 4 vCPUs (AMD EPYC).", "Our DFT code, r²SCAN single point with band energies (6 atoms, 392 k-points, bands at 193 k-points): 16 s on 4 vCPUs (Intel Xeon).", "Our DFT code, r²SCAN single point with density of states (6 atoms, 245 k-points, 1,960-point k-mesh for the density of states): 8 s on 4 vCPUs (AMD EPYC).", "Our DFT code, r²SCAN+SOC single point with density of states (6 atoms, 245 k-points, 1,960-point k-mesh for the density of states): 21 s on 16 vCPUs (AMD EPYC).", "Together these used 13 vCPU-minutes."]}}